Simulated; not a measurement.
{"formula": "Cu2ZnSiS4", "space_group": "I-42m", "property": "point defect", "of": {"defect": "Zn vacancy"}, "method": {"name": "HSE06 supercell at one k-point, with the atoms held where r²SCAN left them after a search in PBEsol, and corrected for its size", "program": "VASP 6.6.1, with our DFT code for the band gap and the permittivities, and pydefect 0.10.1 for the correction"}, "notes": ["Charges from +2 to −2 were calculated, in a supercell of 48 atoms whose images lie 9.8 Å apart. There, at one mean-value k-point, away from Γ, VASP relaxed 19 defect structures with PBEsol, and then, with r²SCAN, the best at each charge that the defect held. A relaxation stops, often at its first step in the second functional, once it is predicted to gain under 4 meV more in the first or 8 meV in the second, and that gain is counted. One that runs out of steps may have up to 50 meV left. The size correction (after Kumagai and Oba) uses a static permittivity of 8.4 to 9.4 by axis.", "At a charge of 0 or above, the vacancy's holes can bond the anions around it in many ways. So further starting structures brought those anions together, or moved one towards the empty site. The most promising new structures, if any, were also relaxed in r²SCAN, and count where it finds them clearly lower. A still lower one isn't ruled out.", "Each charge's spin was chosen at a k-point that splits degenerate levels, and in PBEsol unless another came close there, so a higher one may be the true one.", "The remaining notes are on the crystal's structure and ground state.", "r²SCAN puts Cu's and Ag's filled d levels too high, so such a compound's gap is typically 0.6 to 1.1 eV too narrow, and can close."], "caution": "Some of these results are doubtful; see the notes after them.", "values": {"host_band_gap_eV": 2.54, "stable_charges": [0, -1, -2], "further_charges_may_be_stable": true, "transition_levels": [{"charges": "0/-1", "above_valence_band_eV": null, "below_conduction_band_eV": null}, {"charges": "-1/-2", "above_valence_band_eV": 0.64, "below_conduction_band_eV": 1.9}]}, "structure": {"cell": {"a": 5.225, "c": 10.486}, "sites": [["Cu", "4d", 0, 0.5, 0.25], ["Zn", "2a", 0, 0, 0], ["Si", "2b", 0, 0, 0.5], ["S", "8i", 0.2333, 0.2333, 0.3772]], "relaxed_in": "r²SCAN", "starting_structure": "a calculated one from the Alexandria database"}, "ground_state": {"method": "r²SCAN", "program": "our DFT code", "energy_above_hull_meV_per_atom": 0, "magnetic_order": "none"}, "notes_on_the_results": {"notes": ["VASP then ran HSE06 on three of the defect's structures and on the perfect cell, with the atoms held. Those are the states that were stable in r²SCAN or might become so, and the hybrid hasn't tested any other charge. The valence-band top is the perfect cell's highest level, moved by r²SCAN's step from its k-point to the true top, and the gap of 2.5 eV is HSE06's by our DFT code.", "A carrier is widely spread in the hybrid. In so small a cell its exchange with itself and the size correction then make its level too deep, so that isn't settled. In our tests such acceptors came out 0.15 to 0.35 eV deeper than measured.", "As the Fermi level rises through the gap, the defect's charge goes from 0 to −1, then −2. (0/−1) isn't settled, and came out 0.30 eV above the valence-band top and 2.24 eV below the conduction-band bottom. (−1/−2) lies 0.64 eV above the valence-band top and 1.90 eV below the conduction-band bottom. No positive state was found to be stable in the gap.", "Counting from the valence-band top, the study from r²SCAN's energies, in the same gap, has (0/−2) at 0.55 eV. Not all of that study's levels are settled.", "At a charge of −2, its 4 nearest S (at first 2.35 Å away) move about 0.05 Å inwards. At a charge of −1, with one unpaired electron and 67% of the atoms' spin on four Cu and three S, its 4 nearest S (at first 2.35 Å away) move about 0.05 Å inwards. At a charge of 0, with two unpaired electrons, its 4 nearest S (at first 2.35 Å away) move about 0.05 Å inwards.", "At a charge of 0 a carrier has a wide orbital, which in so small a cell gains up to 0.15 eV too much by exchange with itself, so it may be bound that much less.", "The study in r²SCAN has these doubts, which the hybrid hasn't tested. With the Fermi level at the conduction-band bottom, Cu on Zn's site and a distant vacancy of Cu together cost 0.7 eV less, so there this vacancy may turn into such a pair.", "HSE06 often makes so wide a gap too narrow, by a few tenths of an eV or, in the widest, by over 2 eV, so levels may lie further from one edge or both than is given, and one just inside the true gap may be missed.", "Another form of this crystal is 4 meV per atom lower, so this one may be unstable to a distortion that this supercell can't hold."], "on_the_method": {"known_error": "This sort of defect wasn't checked systematically, but donors' levels deeper than 0.1 eV were 0.3 eV from measured ones on average, and anion vacancies' 0.5 eV."}}, "run_times": {"this_property": ["Our DFT code, r²SCAN single point (8 atoms, 75 k-points): 6 s on 4 vCPUs (AMD EPYC).", "Our DFT code, HSE06 single point with band energies (8 atoms, 75 k-points, bands at 3 k-points): 46 s on 16 vCPUs (AMD EPYC).", "Our DFT code, r²SCAN single point with band energies (8 atoms, 147 k-points, bands at 4 k-points): 6 s on 4 vCPUs (AMD EPYC).", "Our DFT code, r²SCAN DFPT Γ-point phonons, permittivity and Born charges with their ground state (8 atoms, 5×5×5 k-mesh, further k-points of its own for the field's response): 24 s on 16 vCPUs (AMD EPYC).", "pydefect, finite-size charge corrections, 18 runs: 2 to 5 s each on 4 vCPUs, summing to 41 s.", "Its runs, timed or not, include those on the perfect crystal, and the semilocal search for the defect's structures."]}}